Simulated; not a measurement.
{"formula": "CaAu2Br8", "space_group": "I422", "property": "band gap", "method": {"name": "HSE06, without phonons or spin–orbit coupling, but for the values that name the coupling", "program": "dft", "known_error": "In our one test on a compound with trivalent Cu, Ag or Au, the mixed-valent AgO, HSE06's gap was a few tenths of an eV narrower than the measured one, though it often overstates other metals' gaps between d levels."}, "notes": ["HSE06's band edges were sought on its k-mesh, at points where the ground state's bands lie at or near their edges, and where its own levels pointed to a narrower gap. So a place that symmetry doesn't fix is usually taken from those bands, and is only rough.", "The change that spin–orbit coupling makes to the gap is from HSE06 made self-consistent with it.", "Coordinates of k are in the reciprocal axes of the conventional cell."], "values": {"band_gap_eV": 1.44, "gap_type": "indirect", "valence_top_at": "near k = (0.17, 0.17, 1)", "conduction_bottom_at": "zone-boundary point k = (0.5, 0.5, 0)", "least_direct_gap_eV": 1.51, "least_direct_gap_at": "zone-boundary point k = (0.5, 0.5, 0)", "band_gap_with_spin_orbit_eV": 1.37, "least_direct_gap_with_spin_orbit_eV": 1.51}, "structure": {"cell": {"a": 7.157, "c": 12.714}, "sites": [["Ca", "2a", 0, 0, 0], ["Au", "4d", 0, 0.5, 0.25], ["Br", "16k", 0.1794, 0.3274, 0.8836]], "relaxed_in": "r²SCAN+rVV10", "starting_structure": "a guess, made by putting other elements into a structure that a learned potential had relaxed, and scaling its cell"}, "ground_state": {"method": "r²SCAN+rVV10", "program": "dft", "energy_above_hull_meV_per_atom": 27, "band_gap_eV": 0.78, "band_gap_with_spin_orbit_eV": 0.7, "magnetic_order": "none"}, "notes_on_the_results": {"notes": ["In hindsight, the test on AgO probably shows no error of HSE06's."]}, "run_times": {"this_property": ["HSE06 single point with band energies, 2 runs (11 atoms): 24 s (16 k-points, bands at 1 k-point) and 25 s (75 k-points, bands at 8 k-points) on 16 vCPUs.", "HSE06+SOC single point with band energies (11 atoms, 16 k-points, bands at 1 k-point): 2.6 min on 16 vCPUs (Intel Xeon).", "Together these used 55 vCPU-minutes."]}}